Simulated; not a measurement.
{"formula": "Ir2ZnSi", "space_group": "Cmcm", "property": "Mössbauer parameters", "of": {"nucleus": "193Ir"}, "method": {"name": "r²SCAN", "program": "our DFT code", "known_error": "These runs use's own PAW data, which differ from the ground state's."}, "notes": ["Spin–orbit coupling is left out, which can move the gradients at and beside Ir. In our tests it moved some heavy elements' by next to nothing, and Bi's in Bi₂Se₃ by over half."], "caution": "The crystal's structure or ground state is in some doubt; see the notes after the results.", "structure": {"cell": {"a": 2.908, "b": 10.643, "c": 7.085}, "sites": [["Ir", "8f", 0, 0.1317, 0.025], ["Zn", "4c", 0, 0.4776, 0.25], ["Si", "4c", 0, 0.7383, 0.25]], "relaxed_in": "r²SCAN", "starting_structure": "a calculated one from the Alexandria database"}, "values": {"sites": {"Ir": {"isomer_shift_mm_per_s": -0.8, "quadrupole_splitting_mm_per_s": 1.1, "Vzz_1e21_V_per_m2": 7.03, "asymmetry": 0.28, "Vzz_axis": "along c"}}}, "ground_state": {"method": "r²SCAN", "program": "our DFT code", "energy_above_hull_meV_per_atom": 84, "magnetic_order": "none"}, "repeats": [{"of": "a Mössbauer calculation", "report": ["Mössbauer parameters of ¹⁹³Ir, by VASP in r²SCAN, for the crystal at rest and without moments. Every atom is held where it was in our DFT code's calculation of the quadrupole splitting.", "Ir: quadrupole splitting +1.35 mm/s, from Vzz = +8.61 along c and η = 0.31.", "Vzz is in 10²¹ V/m², and the splitting is for Q = +751 mb.", "Spin–orbit coupling is left out, which can move the gradients at and beside Ir.", "By ABINIT in r²SCAN, with every atom held where it was in our DFT code's calculation, the isomer shift of ¹⁹³Ir is −0.72 mm/s at Ir. ABINIT freezes the core electrons, so it has a straight-line calibration of its own, which misses 7 measured sites by 0.18 mm/s on average.", "ABINIT's shift is for our DFT code's structure, and comes from a line of its own, fitted to nearly the same measured crystals. The number of sites follows from the structure, which the repeat holds, so it isn't checked.", "In our repeats of about 150 crystals, VASP's gradients of over 10²¹ V/m² at Os to Hg differed in size from those of our DFT code by a median 19%, and were the larger four times in five."]}], "notes_on_the_results": {"notes": ["The parameters are for atoms at rest. Velocities are for the γ ray of 73 keV. The splitting has the sign of eQVzz, for the ground level's tabulated quadrupole moment Q of +751 mb (Stone, IAEA, INDC(NDS)-0833, 2021).", "By Löwdin's projections in our DFT code, Ir's d orbitals hold 8.26 electrons, and dxy + dx²−y² − (dxz + dyz)/2 − dz² is −0.04, with z along the axis of Vzz. These counts move charge from anions to cations, so they compare only between sites with like neighbours, and to about 0.03 electron. A positive imbalance makes Vzz more positive, but uneven p orbitals, which aren't counted, often outweigh it.", "The isomer shift is against Ir metal, from the density at the nucleus by a straight line that is fitted to the measured shifts of 7 sites. So few sites make the known error itself unsure, and five of them are complex ions, which we calculated in salts of our own choice.", "The remaining notes are on the crystal's structure and ground state.", "Another structure of this formula, one from Alexandria in space group P4/mmm, lies 40 meV per atom below the crystal."]}, "run_times": {"this_property": ["Our DFT code, r²SCAN single point with electric field gradients (8 atoms, 3,600 k-points): 85 s on 4 vCPUs (Intel Xeon).", "Our DFT code, r²SCAN single point with electric field gradients on a coarser k-mesh as a check (8 atoms, 1,800 k-points): 29 s on 4 vCPUs (Intel Xeon).", "Our DFT code, r²SCAN single point (8 atoms, 864 k-points): 26 s on 4 vCPUs (Intel Xeon).", "Together these used 9.3 vCPU-minutes."]}}